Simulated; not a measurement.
{"formula": "Ti8O15", "space_group": "P1", "property": "band gap", "method": {"name": "HSE06, without phonons or spin–orbit coupling", "program": "dft", "known_error": "In our tests on seven magnetic oxides of Ti or V, HSE06's gap was 0.9 to 2.2 eV wider than the measured one."}, "notes": ["The least direct gap is taken within one spin.", "HSE06's band edges were sought on its k-mesh, at points where the ground state's bands lie at or near their edges, and where its own levels pointed to a narrower gap. So a place that symmetry doesn't fix is usually taken from those bands, and is only rough.", "HSE06 can hold up moments and open a false gap in a compound that is really a metal, as many with one d electron or a mixed valence are.", "Coordinates of k are in the reciprocal axes of the conventional cell.", "The remaining notes are on the crystal's structure and ground state.", "r²SCAN+U can choose the wrong magnetic order, or give one to a crystal that really has none.", "A U can give moments to a compound with one d electron that really has none, as it does the metal SrVO₃, and VO₂, whose ions really pair.", "With a U, an order of the d orbitals can distort a crystal far more than it really does."], "caution": "Some of these results are doubtful; see the notes after them.", "structure": {"cell": {"a": 5.552, "b": 7.137, "c": 13.462, "alpha": 100.9, "beta": 96.44, "gamma": 108.39}, "sites": [["Ti", "1a", 0, 0, 0], ["Ti", "1a", 0.0015, 0.4931, 0.9955], ["Ti", "1a", 0.0241, 0.128, 0.6143], ["Ti", "1a", 0.0391, 0.632, 0.6126], ["Ti", "1a", 0.087, 0.2581, 0.2276], ["Ti", "1a", 0.0903, 0.7544, 0.2246], ["Ti", "1a", 0.3439, 0.2128, 0.8686], ["Ti", "1a", 0.3518, 0.7226, 0.8676], ["Ti", "1a", 0.3688, 0.3347, 0.4853], ["Ti", "1a", 0.3853, 0.846, 0.4844], ["Ti", "1a", 0.6289, 0.3081, 0.1317], ["Ti", "1a", 0.6385, 0.8076, 0.1267], ["Ti", "1a", 0.6861, 0.4284, 0.7415], ["Ti", "1a", 0.6932, 0.9263, 0.743], ["Ti", "1a", 0.7183, 0.5571, 0.3597], ["Ti", "1a", 0.7216, 0.0554, 0.3549], ["O", "1a", 0.012, 0.1737, 0.4696], ["O", "1a", 0.0504, 0.4799, 0.1498], ["O", "1a", 0.0674, 0.1035, 0.7526], ["O", "1a", 0.078, 0.7028, 0.3551], ["O", "1a", 0.1013, 0.2699, 0.9566], ["O", "1a", 0.1277, 0.8872, 0.5681], ["O", "1a", 0.2629, 0.9638, 0.9147], ["O", "1a", 0.2751, 0.5843, 0.5241], ["O", "1a", 0.2915, 0.1724, 0.1242], ["O", "1a", 0.3176, 0.7456, 0.7308], ["O", "1a", 0.355, 0.3794, 0.3419], ["O", "1a", 0.371, 0.6821, 0.0173], ["O", "1a", 0.3942, 0.308, 0.6234], ["O", "1a", 0.4351, 0.8842, 0.2261], ["O", "1a", 0.4497, 0.4758, 0.8315], ["O", "1a", 0.4509, 0.093, 0.4377], ["O", "1a", 0.596, 0.1724, 0.7863], ["O", "1a", 0.6177, 0.7848, 0.3957], ["O", "1a", 0.6445, 0.35, 0.9974], ["O", "1a", 0.6639, 0.5845, 0.2007], ["O", "1a", 0.6695, 0.9621, 0.5964], ["O", "1a", 0.7087, 0.8839, 0.8898], ["O", "1a", 0.7396, 0.5051, 0.4898], ["O", "1a", 0.7675, 0.2995, 0.2804], ["O", "1a", 0.77, 0.0803, 0.1007], ["O", "1a", 0.7911, 0.6814, 0.6998], ["O", "1a", 0.9286, 0.3742, 0.6543], ["O", "1a", 0.9406, 0.7604, 0.0723], ["O", "1a", 0.9495, 0.9718, 0.255], ["O", "1a", 0.9831, 0.5527, 0.8659]], "relaxed_in": "r²SCAN+U (U = 1.4 eV on Ti)", "starting_structure": "a measured one from the Crystallography Open Database"}, "values": {"band_gap_eV": 1.16, "gap_type": "between opposite spins", "valence_top_at": "zone-boundary point k = (0, 0.5, −0.5)", "conduction_bottom_at": "zone-boundary point k = (0.5, 0, 0)", "least_direct_gap_eV": 1.26, "least_direct_gap_at": "near k = (0.32, −0.52, 0.34)", "sizes_of_the_largest_moments_within_atomic_spheres_μB": {"Ti": 0.61}}, "ground_state": {"method": "r²SCAN+U", "program": "dft", "energy_above_hull_meV_per_atom": 6, "band_gap_eV": 0.5, "magnetic_order": "ferrimagnetic", "kind_of_order_is_decided_in_this_method": false}, "notes_on_the_results": {"notes": ["The valence top is in the spin of the positive moments, and the conduction bottom in the other.", "HSE06's state is the lower of two that were found with the d or f orbitals filled differently, by 2 meV per atom.", "The remaining notes are on the crystal's structure and ground state.", "The crystal's relaxation began in space group P-1 with 46 atoms in the primitive cell, and didn't keep that symmetry.", "The magnetic order is undecided, since the runs disagree on how the lowest states rank.", "Against the structure on which the magnetic orders were first compared, the lowest one's relaxation shifts atoms by up to 0.06 Å."]}, "run_times": {"this_property": ["HSE06 single point with band energies, 2 runs (46 atoms, 18 k-points, bands at 5 k-points, spin-polarised): 15 to 17 min each on 32 vCPUs.", "PBEsol+U single point, 2 runs (46 atoms, 6 k-points, spin-polarised): 31 to 88 s each on 4 vCPUs (AMD EPYC).", "PBEsol+U search for the lowest filling of the orbitals (46 atoms, 6 k-points, spin-polarised, light settings): 2.5 min on 4 vCPUs (AMD EPYC).", "Together these used 17 vCPU-hours."]}}